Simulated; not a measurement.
{"formula": "MnMoTeO6", "space_group": "P2_12_12", "property": "magnetic ordering temperature, exchange couplings and magnons", "method": {"name": "r²SCAN+U+rVV10 (U = 1.7 eV on Mn and 2.7 eV on Mo) fit to collinear orders' energies, with a classical Monte Carlo", "program": "The DFT code and UppASD 6.0.2", "known_error": "On oxides and fluorides with a U it was mostly too low, and came within a quarter of the measured ordering temperature for 7 of 9 in our first test but only 1 of 11 in a second, where it gave 0.1 to 2 times the measured one, and it was far too high for a ferromagnetic iodide."}, "notes": ["The couplings are from the energies of collinear orders, with the relaxed crystal held. 16 runs were made, in cells of up to 36 atoms. The k-meshes have 18 to 36 points.", "The magnons are from linear spin-wave theory without anisotropy.", "The Curie–Weiss temperature is much rougher than an ordering temperature, and can have the wrong sign where couplings compete.", "A coupling's neighbours are the number of such pairs that an atom of its first site has, on average.", "With the same couplings, quantum spins S would have mean-field and Curie–Weiss temperatures (S + 1)/S times as large as these classical ones.", "With a U the couplings and magnons may still be too strong. Classical spins order too low, which can hide that in the temperature.", "The values leave out spin–orbit coupling.", "The remaining notes are on the crystal's structure and ground state.", "In our tests on oxides, the gap in r²SCAN with a U missed measured ones by 0.5 eV on average, and was about as often too wide as too narrow.", "r²SCAN+U+rVV10 can choose the wrong magnetic order, or give one to a crystal that really has none."], "caution": "Some of these results are doubtful; see the notes after them.", "values": {"neel_temperature_K": 14, "mean_field_temperature_K": 36, "curie_weiss_temperature_K": -43, "model_keeps_the_order": true, "magnon_bandwidth_meV": 3.9, "fastest_magnon_speed_km_per_s": 1.5, "slowest_magnon_speed_km_per_s": 0.11, "mean_spins_with_what_they_induce_μB": {"Mn": 5.0}, "chief_couplings": [{"pair": "Mn–Mn", "distance_Å": 3.69, "neighbours": 4, "spins": "opposed", "J_meV": -2.58}, {"pair": "Mn–Mn", "distance_Å": 5.11, "neighbours": 2, "spins": "parallel", "J_meV": -0.08}, {"pair": "Mn–Mn", "distance_Å": 5.28, "neighbours": 2, "spins": "parallel", "J_meV": -0.28}, {"pair": "Mn–Mn", "distance_Å": 7.35, "neighbours": 2, "spins": "parallel", "J_meV": -0.08}, {"pair": "Mn–Mn", "distance_Å": 8.88, "neighbours": 2, "spins": "parallel", "J_meV": 0.0}]}, "structure": {"cell": {"a": 5.109, "b": 5.279, "c": 8.883}, "sites": [["Mn", "2a", 0, 0, 0.0224], ["Mo", "2b", 0, 0.5, 0.6864], ["Te", "2b", 0, 0.5, 0.2538], ["O", "4c", 0.1612, 0.2941, 0.5699], ["O", "4c", 0.2138, 0.6765, 0.1144], ["O", "4c", 0.25, 0.1867, 0.2092]], "relaxed_in": "r²SCAN+U+rVV10 (U = 1.7 eV on Mn and 2.7 eV on Mo)", "starting_structure": "a calculated one from the Materials Project"}, "ground_state": {"method": "r²SCAN+U+rVV10", "program": "dft", "energy_above_hull_meV_per_atom": 22, "magnetic_order": "antiferromagnetic"}, "notes_on_the_results": {"notes": ["They are fitted to E = −Σ J e·e over pairs of unit vectors, so a positive J favours parallel spins. There are 5 couplings, out to 8.9 Å, which take in those of longer bonds. The fit has no separate term for one bond within that reach. The fit misses the energies by 0.00 meV per spin, where those energies span 10 meV per spin.", "All of one atom's couplings add up to: Mn +9.42 meV. In such a sum each counts as positive where it favours this order. In the model, parallel spins lie 10 meV per spin above this order, with the structure held.", "In the model this order is stable against every small turn, so no spiral, canting or other order lies lower.", "In one direction its order has next to no stiffness, since its layers or chains are hardly coupled or since couplings cancel, and a lone layer or chain of such spins never quite orders. So the Monte Carlo's figure is only an estimate: the temperature at which the order spreads across the finite sample that was simulated, or across one of its layers. Whether and where the real crystal orders would depend on its anisotropy and on quantum fluctuations, which are left out."]}, "run_times": {"this_property": ["r²SCAN+U+rVV10 single point, 2 runs (18 atoms, 36 k-points, spin-polarised): 34 to 35 s each on 4 vCPUs (AMD EPYC).", "r²SCAN+U+rVV10 single point, 14 runs (36 atoms, spin-polarised): from 28 s to 93 s (both of those: 24 k-points) on 16 vCPUs (AMD EPYC), summing to 14 min.", "UppASD, classical Heisenberg Monte Carlo temperature scan with the model's ground state and spin waves (2 spins and 12 couplings per cell, supercells of some thousands of spins): 32 s on 16 vCPUs (AMD EPYC).", "Together these used 3.9 vCPU-hours."]}}